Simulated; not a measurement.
{"step": "AlH(CH3)2* → Al(CH3)2* + H*", "covered_by": "PF3*, 3 in the cell, or 3.2 a nm²", "face": "NiAl(110)", "about": "Part of a network of reactions for the thermal atomic layer deposition of NiAl on itself. The slab was cut from the crystal at rev-vdW-DF2's lattice (a = 2.881 Å), and is 6.2 Å thick, with its lowest 50% of atoms held and Al and Ni outermost. In rev-vdW-DF2 it had the lowest surface energy of 8 endings of 5 low-index faces that aren't polar, each in its smallest cell, at chemical potentials midway between those of the film's equilibria with its two neighbouring solids. In rev-vdW-DF2's tests of this slab with Cl, CO and an adatom, a finer k-mesh than the energies' moved an energy of adsorption by up to 0.02 eV (1.2%), a wider cell (where the site was the same) by 0.01 eV (1.1%), and more held layers by 0.04 eV (2.9%), where the percentages are of those energies' mean size.", "method": "Plane-wave PAW DFT in our DFT code. rev-vdW-DF2 made the structures and vibrations, from starts that learned potentials proposed, and r²SCAN+rVV10, optB88-vdW and RPBE are single points on those structures. optB88-vdW is close kin to rev-vdW-DF2, so their agreement shows little. RPBE has no dispersion, so it binds large fragments too weakly, to the slab and to each other. A star marks what is adsorbed. Energies are electronic, with no zero-point energy unless they say so. PET-MAD ran with D3 dispersion. The slab is Al32Ni32, with its lowest 32 atoms held, in a cell of 0.94 nm² by 22.5 Å, with a dipole correction. Its k-mesh is 2×2 shifted for structures and 3×3 for energies, which are extrapolated from a Gaussian smearing of 0.2 eV. Each energy had a search for lower electronic states. rev-vdW-DF2's also tested for a magnet, and the other methods have spin only where it found one. In a bond or a structure the slab's atoms are marked (s) and the layer's (l), and z is from the slab's highest atom under the layer alone. Atoms count as bonded within 1.22 times the sum of their covalent radii plus 0.1 Å, and hollows of different stacking aren't told apart. Wavenumbers are with the slab held still, so by the reduced mass the stretch of a bond to one of its atoms is too low, by up to about half where that atom is much the lighter. The layer is held still too, so the stretch of a heavy atom's bond to one of its light atoms can be several times too low. The layer's copies are spectators, and whatever the equation names is added to them. Every structure has that same count, which stay whole on the slab but are arranged anew, and its energy is taken against the layer alone, as its own search arranged it, which needn't be the lowest way. What is added can squeeze the spectators into the rest of a small cell, which can cost more than on a wide face at this coverage. Only a metal atom that is added, bare or in a complex, may bond to spectators, and not if one of its ligands is their like. Any other bond to one counts as another species, and so as another step. Whether such a layer would form, or last at a process's temperature, isn't tested here. Each reactant and product is at its lowest found, in a cell of its own with the whole layer. But AlH(CH3)2* was sought by landing the free molecule, so a lower form may lie behind a barrier. A path may pass through such a form, and the values still count from the given one.", "the_layer_alone_in_rev-vdW-DF2": {"copies_by_their_bonds": {"P to 1 Ni": 3}}, "search": "The learned potential PET-MAD began 18 scans and 40 guesses with the bonds half made, tried tops in 64 further arrangements of the spectators, and refined the lowest. DFT tried 3 of its lowest paths, and a lower one may exist. Moves between sites, of the spectators too, are taken to be faster than the step.", "known_errors": ["Against 15 barriers of small molecules on Ru, Rh, Ir and NiAl, derived from measurements (three are those of functionals that match molecular beams, one of them RPBE), the mean absolute error was 0.41 eV (46% of the mean size) in rev-vdW-DF2, 0.50 (55%) in r²SCAN+rVV10, 0.35 (39%) in optB88-vdW and 0.16 (18%) in RPBE. On average rev-vdW-DF2 put the 7 from the gas 0.56 eV (77%) too low, the 5 splittings on the surface 0.29 eV (31%) too low and the 3 recombinations 0.28 eV (22%) too high. In rev-vdW-DF2, 29 differences between them of over 0.2 eV (0.87 on average) were 58% off, and 86% had the right sign. So rev-vdW-DF2 missed our pass mark (0.2 eV and 25%, with differences under 50% off and 85% right in sign). RPBE met it. Trends between faces are barely tested. No measured case had a halogen, a precursor or a large ligand, or was on Mo or a silicide.", "In all 26 whole reactions that were checked against tabulated enthalpies (of metal halides, carbonyls and RuO₄), all four methods put the way from the gaseous precursor to the film too far uphill, by a mean 1.6 to 1.9 eV a molecule (47% to 57% of the mean size). Their spread doesn't show this error, and how it's shared among the steps is unknown.", "That check is of clean faces. Among spectators only two values were checked, water's binding among O on Ru and CO's barrier to burning among O on Rh (with 0.44 of a layer, against the measured 0.5), and the mean absolute error was 0.18 eV (20% of the mean size) in rev-vdW-DF2, 0.33 (37%) in r²SCAN+rVV10, 0.18 (21%) in optB88-vdW and 0.27 (30%) in RPBE. These are too few for a pass.", "A lower arrangement may exist. A fragment that is no step's reactant has seldom had such a start.", "Of 161 random states and tops on covered faces, a search twice as long from another seed found one lower by over 0.1 eV for 29 (18%), by 1.12 eV at most, and only a higher one for 25. It found one for 1 of the 2 that had none.", "In 14 random cases with no spin in the narrower cells, VASP's r²SCAN+rVV10 gave the saddles' heights over their two ends within 0.008 eV of this program's on average (1.0% of their mean size), and 0.04 eV at worst."], "outcome": "The top is a saddle that was converged on DFT's forces, with a negative curvature along its mode. DFT relaxations from its two sides gave the structures before and after it. Those could stop at 0.05 eV/Å, so either may be a shelf and no true minimum.", "top_above_the_reactants_eV": {"covered": {"rev-vdW-DF2": 0.09, "r²SCAN+rVV10": 0.09, "optB88-vdW": 0.1, "RPBE": 0.05, "range": "0.05 eV, of values near zero (0.01 eV without RPBE)"}, "clean": {"rev-vdW-DF2": 0.06, "r²SCAN+rVV10": 0.05, "optB88-vdW": 0.08, "RPBE": 0.06}}, "top_above_the_free_molecule_eV": {"covered": {"rev-vdW-DF2": -1.52, "r²SCAN+rVV10": -1.85, "optB88-vdW": -1.52, "RPBE": -0.42, "range": "1.43 eV, 108% of their mean size (0.33 eV without RPBE)", "signs": "agree"}, "clean": {"rev-vdW-DF2": -1.72, "r²SCAN+rVV10": -2.04, "optB88-vdW": -1.64, "RPBE": -1.01}}, "top_above_the_products_eV": {"covered": {"rev-vdW-DF2": 0.2, "r²SCAN+rVV10": 0.23, "optB88-vdW": 0.18, "RPBE": 0.22, "range": "0.05 eV, 24% of their mean size (0.05 eV without RPBE)"}, "clean": {"rev-vdW-DF2": 0.17, "r²SCAN+rVV10": 0.19, "optB88-vdW": 0.15, "RPBE": 0.17}}, "reaction_energy_eV": {"covered": {"rev-vdW-DF2": -0.11, "r²SCAN+rVV10": -0.14, "optB88-vdW": -0.07, "RPBE": -0.17, "range": "0.10 eV, 82% of their mean size (0.07 eV without RPBE)", "signs": "agree"}, "clean": {"rev-vdW-DF2": -0.1, "r²SCAN+rVV10": -0.14, "optB88-vdW": -0.07, "RPBE": -0.11}}, "rise_of_the_top_from_the_clean_face_eV": {"rev-vdW-DF2": 0.2, "r²SCAN+rVV10": 0.18, "optB88-vdW": 0.12, "RPBE": 0.59, "range": "0.47 eV, 172% of their mean size (0.08 eV without RPBE)", "signs": "agree"}, "entrance": "PET-MAD pressed the molecule through the layer onto the slab and lifted it off in several ways, and DFT relaxed only the highest point of the lowest one or two, with the height of its centre held and springs that keep its bonds from stretching far, which can raise it. A point whose layer then moved by over 0.8 Å is passed over, so the easiest way in may be lower. It lay 4.9 Å from the slab, and at -0.20 eV against the free molecule in rev-vdW-DF2. So no clear barrier over the gas was seen, but the potential may hide one further in. The layer moved by up to 0.5 Å in that relaxation, so a point further in may lie higher.", "rates": {"about": "By transition-state theory, at kT/h over the highest in free energy of the top and the two sides, with no tunnelling, diffusion or count of equivalent paths. Where two fragments meet, a constant is per site, and is to be multiplied by both coverages. The adsorbate's atoms vibrate harmonically on a rigid slab, with imaginary modes and those under 50 cm⁻¹ raised to that, which understates the entropy of what is loosely bound. They leave out the layer's own vibrations and the entropy of its arrangements.", "°C": [200, 300, 400], "forward": {"rev-vdW-DF2_zero_point_change_to_the_top_eV": -0.06, "rev-vdW-DF2_prefactor_over_the_top_at_300_°C_per_s": "1.8e+13", "log10_rate_constant_per_s": {"rev-vdW-DF2": [12.9, 13.0, 13.1], "r²SCAN+rVV10": [12.9, 13.0, 13.1], "optB88-vdW": [12.7, 12.9, 13.0], "RPBE": [13.0, 13.1, 13.1], "range": [0.3, 0.2, 0.1], "range_without_RPBE": [0.2, 0.1, 0.1]}}, "backward": {"rev-vdW-DF2_zero_point_change_to_the_top_eV": -0.03, "rev-vdW-DF2_prefactor_over_the_top_at_300_°C_per_s": "1.0e+13", "log10_rate_constant_per_s": {"rev-vdW-DF2": [11.2, 11.6, 11.8], "r²SCAN+rVV10": [10.8, 11.3, 11.6], "optB88-vdW": [11.4, 11.7, 12.0], "RPBE": [10.6, 11.1, 11.4], "range": [0.8, 0.6, 0.6], "range_without_RPBE": [0.6, 0.4, 0.4]}}, "from_the_gas": {"about": "Of an ideal gas that is trapped at every collision, and then either leaves or takes this step, on 15 sites a nm². It assumes a free way to where the path begins, which may be a ready hole in the layer, so the real chance may be orders of magnitude lower.", "collisions_per_site_and_s_at_10_Pa": [11000.0, 9600.0, 8900.0], "log10_chance_per_collision_if_the_way_in_is_free": {"rev-vdW-DF2": [0.0, 0.0, 0.0], "r²SCAN+rVV10": [0.0, 0.0, 0.0], "optB88-vdW": [0.0, 0.0, 0.0], "RPBE": [-1.6, -2.1, -2.5], "range": [1.6, 2.1, 2.5], "range_without_RPBE": [0.0, 0.0, 0.0]}}}, "in_rev-vdW-DF2": {"apart": {"AlH(CH3)2*": "Al to 2 Al and 2 Ni; H to 1 Ni", "Al(CH3)2*": "Al to 2 Al and 2 Ni", "H*": "H to 1 Al and 2 Ni"}, "along_the_path": {"before": {"eV_against_the_top_on_the_structures_mesh": 0.0, "parting_Al1–H10_Å": 2.0, "bonded": "Al to 2 Al and 2 Ni; H to 1 Ni"}, "top": {"eV_against_the_top_on_the_structures_mesh": 0.0, "parting_Al1–H10_Å": 2.19, "bonded": "Al to 2 Al and 2 Ni; H to 1 Ni"}, "after": {"eV_against_the_top_on_the_structures_mesh": -0.14, "parting_Al1–H10_Å": 3.01, "bonded": "Al to 2 Al and 2 Ni; H to 2 Ni"}}, "at_the_top": {"bonds_to_the_slab_Å": {"Al1–Ni(s)": [2.46, 2.67], "Al1–Al(s)": [2.91, 3.01], "H10–Ni(s)": [1.54]}, "own_bonds_Å": {"Al1–C2": 1.98, "Al1–C6": 1.97}, "bader_charge_e": 0.27, "bader_charges_e": {"Al1": 1.99, "C2": -0.71, "C6": -0.71}, "work_function_eV": {"the_layer_alone": 5.2, "with_it": 5.06}, "wavenumbers_cm-1": "196i 88 96 109 141 156 164 211 229 255 260 554 574 589 633 647 709 1159 1171 1385 1394 1402 1415 1679 2923 2930 2997 3003 3032 3048", "to_the_nearest_spectators_Å": ["H9–F(l) 2.33", "H5–F(l) 2.42", "Al1–F(l) 3.38"], "structure_Å": "Al1 0.00 0.00 1.95; C2 1.45 -0.77 3.05; H3 1.70 0.04 3.76; H4 1.06 -1.61 3.64; H5 2.40 -1.08 2.59; C6 -1.32 0.83 3.16; H7 -2.00 0.08 3.57; H8 -0.73 1.25 3.99; H9 -1.91 1.66 2.75; H10 0.83 1.84 1.10; Al(s) -1.91 1.04 -0.14; Al(s) 1.53 -1.38 -0.11; Ni(s) 0.65 1.03 -0.19; Ni(s) -0.93 -1.23 -0.23; F(l) -4.14 2.27 3.02; F(l) 3.28 -3.27 3.09; F(l) -1.55 -2.83 2.94"}}, "run_times": ["a search for a fragment's layers with the learned potential PET-MAD (96 atoms): 1,125 s on 16 vCPUs (AMD EPYC).", "anneals by molecular dynamics, and relaxations with a learned potential, and not DFT (76 atoms): 105 s on one shared H100.", "relaxations with a learned potential, and not DFT (76 atoms): 1 s on one shared H100.", "rev-vdW-DF2 relaxation of a slab in our DFT code, 4 runs (76 atoms): 41 to 87 s each on 16 vCPUs (AMD EPYC).", "rev-vdW-DF2 single point on a slab in our DFT code, with a search for lower electronic states, 3 runs (76 to 86 atoms): 24 to 472 s each on 16 vCPUs (AMD EPYC, Intel Xeon).", "a search for a fragment's poses with the learned potential PET-MAD (74 atoms): 594 s on 16 vCPUs (AMD EPYC).", "a search for a step's saddles with the learned potential PET-MAD, 2 runs (74 to 86 atoms): 554 to 995 s each on 16 vCPUs (AMD EPYC).", "a search for a fragment's poses among spectators with the learned potential PET-MAD (86 atoms): 1,234 s on 16 vCPUs (Intel Xeon).", "rev-vdW-DF2 search for a saddle and its ends in our DFT code, with the learned potential PET-MAD choosing the steps (86 atoms): 584 s on 16 vCPUs (AMD EPYC).", "r²SCAN+rVV10 single point on a slab in our DFT code, with a search for lower electronic states, 2 runs (76 to 86 atoms): 70 to 96 s each on 16 vCPUs (AMD EPYC).", "optB88-vdW single point on a slab in our DFT code, with a search for lower electronic states, 2 runs (76 to 86 atoms): 23 to 83 s each on 16 vCPUs (AMD EPYC, Intel Xeon).", "RPBE single point on a slab in our DFT code, with a search for lower electronic states, 2 runs (76 to 86 atoms): 19 to 35 s each on 16 vCPUs (AMD EPYC, Intel Xeon).", "rev-vdW-DF2 force constants of an adsorbate by finite differences in our DFT code, 2 runs (86 atoms): 271 to 737 s each on 16 vCPUs (AMD EPYC, Intel Xeon)."]}